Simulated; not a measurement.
{"material": "amorphous Hf₀.₇Si₀.₃O₂ on Ge", "family": "amorphous insulators on silicon, germanium and other cubic channels", "design": {"channel": "Ge", "host": "Hf", "guest": "Si", "share": 0.3, "nitrogen": 0}, "what": "one periodic stack of amorphous Hf₀.₇Si₀.₃O₂ and Ge(001), with two interfaces", "formula": "Hf30Ge88O102Si13", "method": "A stack is periodic, with two abrupt interfaces on Ge(001), and has no native oxide, interlayer, hydrogen or fixed charge. The insulator has just enough extra anions to take the electrons of the faces' cut bonds. The insulator was melted and quenched between the faces by the learned potential PET-MAD, with every mass set to 25 u, under restraints that keep the channel whole, its back bonds free of anions, the anions apart and the film unpolarised. Then r²SCAN relaxed it for up to about eight steps at one k-point, with the channel's inner planes held, and lined up the two sides by the potentials at their atoms. The insulator's edges are medians over 6 cells of the glass alone, which PET-MAD quenched and r²SCAN relaxed. They are from PBE0 with 1/ε∞ of exact exchange, in one snapshot of PET-MAD's zero-point and 300 K vibrations. The channel's edges are HSE06's at r²SCAN's lattice, with the valence edge raised as spin–orbit coupling raises r²SCAN's. The code is our DFT code, but for the channel's lattice and spin–orbit shift and the glass's ε∞, which are VASP's.", "check_against_measurements": {"summary": "This method failed its check, against internal photoemission from one group on 12 channels and photoemission from seven groups on silicon. Between channels, a change in the insulator's conduction edge over the channel's valence edge was 0.68 eV off (root mean square), where 0.5 was allowed and predicting no change gives 0.70. A change of insulator was 0.69 eV off for electrons, against 0.64, and 0.87 for holes, against 0.92. Without silica, both were about twice as far off as predicting no change. Against internal photoemission, the conduction edges of insulators other than silica lay 0.5 eV too low on silicon, on average, and 0.5 eV too high on germanium. Barriers for holes were 0.7 eV too high on average, and Al₂O₃'s and HfO₂'s on silicon 0.9 to 2.3 eV too high. Nine of the alloy channels weren't compared, SiGe among them. The channel's gap, which the barrier for electrons subtracts, is unchecked, as are the density, the permittivity and the bonds.", "properties": {}}, "caveats": ["The potential feels no long-range field, and it sets where the ions near the interface end up, and so the interface's dipole. Melting eight pairs again in r²SCAN moved their mean barriers by up to 0.7 eV, and the standard errors leave that out.", "A stack has a gap if r²SCAN gives it over 0.3 eV at its one k-point. The others are averaged in, and the mean is unsound if they are the majority.", "By our own rule, a cell is partly crystallised if its cations' strongest Bragg peak is over half a perfect crystal's. Glassy ones have 0.15 to 0.4 of it, and some lie between.", "The hybrid's gaps of these glasses can miss those of real films by about 2 eV either way. Silica's is 9.9 eV against a measured 8.9 (Afanas'ev and Stesmans, 2000)."], "against_photoemission": "This very pair wasn't compared. In the check's HfO₂ on Ge, the insulator's conduction edge over the channel's valence edge is 0.52 eV above one group's measured value, and the barrier for holes is within 0.1 eV of what follows from that group's gap of the insulator. This design may miss by another amount.", "this_stack": {"electron_barrier_ev": 3.222, "hole_barrier_ev": 3.061, "r2scan_gap_at_one_k_point_ev": 0.06}, "mean_of_all_stacks": {"electron_barrier_ev": 3.202, "hole_barrier_ev": 3.081, "percent_with_a_gap": 80.0}, "partly_crystallised": false, "strongest_bragg_peak_of_the_cations": 0.253, "mean_atom_of_the_channel_faces": {"bonds_to_insulator_anions": 2.125, "bonds_to_insulator_cations": 0.0, "bonds_along_the_face": 0.0, "share_with_under_four_bonds": 0.062}, "largest_force_left_ev_angstrom": 0.099, "quench_ps": 13.8, "structure_from_learned_potential": {"lattice_angstrom": [[11.361, 0.0, 0.0], [0.0, 11.361, 0.0], [0.0, 0.0, 32.007]], "sites_fractional": [["Ge", 0.9942, 0.9836, 0.4494], ["Ge", 0.2704, 0.2893, 0.4509], ["Ge", 0.9742, 0.464, 0.4544], ["Ge", 0.2984, 0.7926, 0.4474], ["Ge", 0.5029, 0.0136, 0.432], ["Ge", 0.7409, 0.2378, 0.4529], ["Ge", 0.4819, 0.4887, 0.4409], ["Ge", 0.7796, 0.7791, 0.4505], ["Ge", 0.1244, 0.3803, 0.4033], ["Ge", 0.3672, 0.1451, 0.3985], ["Ge", 0.1302, 0.8726, 0.4042], ["Ge", 0.3768, 0.6345, 0.4], ["Ge", 0.6255, 0.3686, 0.4026], ["Ge", 0.8763, 0.1208, 0.4048], ["Ge", 0.6373, 0.8752, 0.3999], ["Ge", 0.8789, 0.6229, 0.4079], ["Ge", 1.0, 0.2507, 0.3585], ["Ge", 0.2471, 0.0034, 0.3572], ["Ge", 0.0028, 0.7467, 0.3592], ["Ge", 0.2477, 0.5062, 0.3569], ["Ge", 0.5017, 0.2553, 0.3546], ["Ge", 0.7556, 0.0034, 0.3559], ["Ge", 0.5064, 0.7527, 0.3557], ["Ge", 0.7522, 0.5016, 0.3593], ["Ge", 0.125, 0.125, 0.3106], ["Ge", 0.375, 0.375, 0.3106], ["Ge", 0.125, 0.625, 0.3106], ["Ge", 0.375, 0.875, 0.3106], ["Ge", 0.625, 0.125, 0.3106], ["Ge", 0.875, 0.375, 0.3106], ["Ge", 0.625, 0.625, 0.3106], ["Ge", 0.875, 0.875, 0.3106], ["Ge", 0.0, 0.0, 0.2662], ["Ge", 0.25, 0.25, 0.2662], ["Ge", 0.0, 0.5, 0.2662], ["Ge", 0.25, 0.75, 0.2662], ["Ge", 0.5, 0.0, 0.2662], ["Ge", 0.75, 0.25, 0.2662], ["Ge", 0.5, 0.5, 0.2662], ["Ge", 0.75, 0.75, 0.2662], ["Ge", 0.125, 0.375, 0.2218], ["Ge", 0.375, 0.125, 0.2218], ["Ge", 0.125, 0.875, 0.2218], ["Ge", 0.375, 0.625, 0.2218], ["Ge", 0.625, 0.375, 0.2218], ["Ge", 0.875, 0.125, 0.2218], ["Ge", 0.625, 0.875, 0.2218], ["Ge", 0.875, 0.625, 0.2218], ["Ge", 0.0, 0.25, 0.1775], ["Ge", 0.25, 0.0, 0.1775], ["Ge", 0.0, 0.75, 0.1775], ["Ge", 0.25, 0.5, 0.1775], ["Ge", 0.5, 0.25, 0.1775], ["Ge", 0.75, 0.0, 0.1775], ["Ge", 0.5, 0.75, 0.1775], ["Ge", 0.75, 0.5, 0.1775], ["Ge", 0.125, 0.125, 0.1331], ["Ge", 0.375, 0.375, 0.1331], ["Ge", 0.125, 0.625, 0.1331], ["Ge", 0.375, 0.875, 0.1331], ["Ge", 0.625, 0.125, 0.1331], ["Ge", 0.875, 0.375, 0.1331], ["Ge", 0.625, 0.625, 0.1331], ["Ge", 0.875, 0.875, 0.1331], ["Ge", 0.0067, 0.9941, 0.0882], ["Ge", 0.2531, 0.2502, 0.0868], ["Ge", 0.0091, 0.4935, 0.0896], ["Ge", 0.2539, 0.7486, 0.0867], ["Ge", 0.501, 0.0024, 0.0847], ["Ge", 0.7546, 0.2432, 0.0884], ["Ge", 0.4979, 0.499, 0.0881], ["Ge", 0.7543, 0.751, 0.0896], ["Ge", 0.1466, 0.3924, 0.0413], ["Ge", 0.3712, 0.1247, 0.0386], ["Ge", 0.147, 0.8869, 0.0425], ["Ge", 0.3813, 0.626, 0.0402], ["Ge", 0.6239, 0.3671, 0.048], ["Ge", 0.8821, 0.1168, 0.0434], ["Ge", 0.6392, 0.8759, 0.0424], ["Ge", 0.8943, 0.6327, 0.05], ["Ge", 0.0352, 0.2301, 0.0062], ["Ge", 0.2455, 0.0126, 0.9847], ["Ge", 0.0176, 0.756, 0.002], ["Ge", 0.3132, 0.4842, 0.9833], ["Ge", 0.5237, 0.2383, 0.9974], ["Ge", 0.7902, 0.9682, 0.9944], ["Ge", 0.5496, 0.7184, 1.0], ["Ge", 0.7529, 0.5093, 0.0165], ["Si", 0.5299, 0.0522, 0.6169], ["O", 0.7371, 0.353, 0.5931], ["O", 0.4416, 0.364, 0.7175], ["O", 0.338, 0.5837, 0.7335], ["O", 0.3371, 0.1038, 0.6937], ["O", 0.724, 0.7433, 0.7925], ["O", 0.7591, 0.7219, 0.9125], ["Si", 0.8245, 0.0513, 0.7528], ["O", 0.022, 0.7374, 0.8764], ["Hf", 0.6996, 0.2521, 0.649], ["O", 0.86, 0.3553, 0.4667], ["O", 0.5851, 0.1145, 0.6592], ["O", 0.114, 0.908, 0.8184], ["O", 0.7244, 0.7232, 0.4989], ["Hf", 0.1772, 0.6525, 0.9043], ["Hf", 0.2863, 0.1836, 0.8373], ["Hf", 0.7674, 0.3001, 0.8614], ["O", 0.7225, 0.4972, 0.5298], ["O", 0.491, 0.0029, 0.9248], ["O", 0.8448, 0.7636, 0.6913], ["Hf", 0.1814, 0.003, 0.6836], ["O", 0.0301, 0.0319, 0.9046], ["O", 0.716, 0.2391, 0.8008], ["O", 0.081, 0.8409, 0.6946], ["O", 0.8934, 0.9612, 0.723], ["O", 0.4183, 0.1251, 0.5956], ["O", 0.2891, 0.7877, 0.9109], ["O", 0.6311, 0.1201, 0.9922], ["Hf", 0.8337, 0.353, 0.5345], ["O", 0.2924, 0.427, 0.5583], ["O", 0.2373, 0.2863, 0.7757], ["O", 0.463, 0.256, 0.8073], ["Hf", 0.4153, 0.8877, 0.8883], ["O", 0.0993, 0.0826, 0.6381], ["Hf", 0.0703, 0.7252, 0.8114], ["O", 0.2982, 0.4178, 0.6441], ["O", 0.6654, 0.6154, 0.9902], ["O", 0.8612, 0.4184, 0.8991], ["Hf", 0.3475, 0.6275, 0.7958], ["Hf", 0.4757, 0.4238, 0.9146], ["O", 0.3238, 0.0857, 0.7852], ["O", 0.5462, 0.5553, 0.6304], ["O", 0.5169, 0.2559, 0.9405], ["O", 0.4504, 0.8902, 0.7603], ["O", 0.3074, 0.772, 0.5014], ["O", 0.5248, 0.9755, 0.8362], ["O", 0.5554, 0.575, 0.4786], ["O", 0.2404, 0.353, 0.9611], ["O", 0.4114, 0.4792, 0.8216], ["Hf", 0.4359, 0.4905, 0.6755], ["Si", 0.2089, 0.3613, 0.911], ["O", 0.5261, 0.1145, 0.7442], ["O", 0.6358, 0.8825, 0.7046], ["O", 0.0796, 0.6887, 0.9581], ["Hf", 0.3795, 0.2178, 0.74], ["O", 0.3848, 0.6714, 0.6617], ["O", 0.357, 0.1552, 0.5107], ["O", 0.2221, 0.7567, 0.7677], ["O", 0.6262, 0.0727, 0.5801], ["O", 0.9714, 0.7701, 0.7624], ["Hf", 0.1996, 0.1082, 0.5286], ["O", 0.3811, 0.9246, 0.4472], ["Hf", 0.3699, 0.2994, 0.5927], ["O", 0.1438, 0.2348, 0.8997], ["O", 0.2455, 0.9532, 0.5485], ["O", 0.086, 0.4328, 0.6079], ["Si", 0.6449, 0.6145, 0.5151], ["O", 0.7662, 0.9829, 0.9396], ["Si", 0.3554, 0.866, 0.538], ["Hf", 0.2455, 0.7092, 0.7016], ["Hf", 0.573, 0.825, 0.8055], ["Hf", 0.4832, 0.971, 0.7038], ["Hf", 0.7632, 0.3307, 0.7502], ["O", 0.8629, 0.9145, 0.8573], ["O", 0.5809, 0.5617, 0.9086], ["O", 0.9594, 0.3456, 0.7589], ["Hf", 0.8916, 0.8283, 0.9085], ["O", 0.1704, 0.2798, 0.4946], ["O", 0.4705, 0.9487, 0.5287], ["O", 0.1337, 0.4745, 0.8998], ["O", 0.9717, 0.2798, 0.5625], ["O", 0.1022, 0.3292, 0.6751], ["O", 0.1495, 0.5752, 0.6751], ["Hf", 0.2924, 0.917, 0.7976], ["O", 0.8396, 0.416, 0.8192], ["O", 0.5881, 0.3761, 0.8611], ["O", 0.3843, 0.7799, 0.5762], ["O", 0.9997, 0.4713, 0.5108], ["O", 0.1163, 0.1564, 0.825], ["O", 0.4611, 0.4309, 0.9803], ["O", 0.19, 0.2267, 0.5781], ["Hf", 0.594, 0.4498, 0.5819], ["Hf", 0.5033, 0.7299, 0.6164], ["Hf", 0.524, 0.1174, 0.5295], ["O", 0.3306, 0.3311, 0.8833], ["O", 0.9197, 0.1924, 0.8704], ["O", 0.7892, 0.1675, 0.726], ["Hf", 0.0793, 0.2145, 0.767], ["O", 0.3828, 0.7958, 0.8286], ["O", 0.0292, 0.5556, 0.7978], ["Si", 0.6179, 0.698, 0.9096], ["O", 0.2131, 0.6436, 0.8403], ["O", 0.3747, 0.3987, 0.4661], ["O", 0.9105, 0.8549, 0.9763], ["O", 0.4876, 0.9261, 0.6364], ["Si", 0.5202, 0.3905, 0.8158], ["O", 0.7157, 0.9975, 0.7808], ["O", 0.8294, 0.515, 0.7503], ["O", 0.6938, 0.3627, 0.6946], ["O", 0.7444, 0.2586, 0.9293], ["O", 0.6688, 0.7676, 0.6338], ["O", 0.927, 0.0979, 0.7864], ["O", 0.8856, 0.8821, 0.4697], ["O", 0.5384, 0.7638, 0.947], ["O", 0.3114, 0.8781, 0.6937], ["Si", 0.7025, 0.7718, 0.6824], ["O", 0.8468, 0.4194, 0.9844], ["Si", 0.8486, 0.3484, 0.9413], ["O", 0.9655, 0.252, 0.95], ["Si", 0.1554, 0.4483, 0.6529], ["O", 0.5182, 0.6622, 0.786], ["Hf", 0.131, 0.385, 0.547], ["O", 0.5851, 0.0976, 0.4693], ["O", 0.3319, 0.5478, 0.931], ["O", 0.122, 0.1166, 0.9856], ["Hf", 0.9889, 0.0209, 0.8398], ["O", 0.5072, 0.3187, 0.5517], ["O", 0.5744, 0.6311, 0.5588], ["O", 0.3059, 0.0174, 0.8591], ["Hf", 0.6298, 0.104, 0.9269], ["Hf", 0.595, 0.1092, 0.8057], ["O", 0.5129, 0.3464, 0.6308], ["Si", 0.9488, 0.8302, 0.7176], ["O", 0.1172, 0.0845, 0.7311], ["Hf", 0.676, 0.6059, 0.7617], ["O", 0.5677, 0.7761, 0.8705], ["O", 0.8674, 0.2136, 0.6435], ["O", 0.6433, 0.6534, 0.7049], ["O", 0.0707, 0.0504, 0.4903], ["Hf", 0.0287, 0.2372, 0.6259], ["O", 0.6134, 0.4343, 0.779], ["O", 0.7266, 0.2313, 0.5094], ["Si", 0.0163, 0.1731, 0.9079], ["Si", 0.9277, 0.4702, 0.7849], ["O", 0.6597, 0.1461, 0.8666]]}, "structure_after_r2scan": {"lattice_angstrom": [[11.361, 0.0, 0.0], [0.0, 11.361, 0.0], [0.0, 0.0, 32.007]], "sites_fractional": [["Ge", 0.9796, 0.9832, 0.4461], ["Ge", 0.2779, 0.2698, 0.4582], ["Ge", 0.9744, 0.4656, 0.4523], ["Ge", 0.2847, 0.7877, 0.4433], ["Ge", 0.4982, 0.0068, 0.43], ["Ge", 0.7446, 0.2484, 0.4479], ["Ge", 0.4721, 0.484, 0.4384], ["Ge", 0.7724, 0.7755, 0.4484], ["Ge", 0.1286, 0.3675, 0.4058], ["Ge", 0.3637, 0.1413, 0.3975], ["Ge", 0.1228, 0.8765, 0.4022], ["Ge", 0.3649, 0.627, 0.3981], ["Ge", 0.6196, 0.3698, 0.4009], ["Ge", 0.8698, 0.1216, 0.4021], ["Ge", 0.6346, 0.8718, 0.398], ["Ge", 0.8762, 0.6219, 0.4064], ["Ge", 0.9995, 0.2504, 0.358], ["Ge", 0.2458, 0.0021, 0.356], ["Ge", 0.9999, 0.7462, 0.3579], ["Ge", 0.2405, 0.497, 0.356], ["Ge", 0.4986, 0.2515, 0.354], ["Ge", 0.7521, 0.0005, 0.3544], ["Ge", 0.5011, 0.7479, 0.3557], ["Ge", 0.7502, 0.5, 0.3581], ["Ge", 0.125, 0.125, 0.3106], ["Ge", 0.375, 0.375, 0.3106], ["Ge", 0.125, 0.625, 0.3106], ["Ge", 0.375, 0.875, 0.3106], ["Ge", 0.625, 0.125, 0.3106], ["Ge", 0.875, 0.375, 0.3106], ["Ge", 0.625, 0.625, 0.3106], ["Ge", 0.875, 0.875, 0.3106], ["Ge", 0.0, 0.0, 0.2662], ["Ge", 0.25, 0.25, 0.2662], ["Ge", 0.0, 0.5, 0.2662], ["Ge", 0.25, 0.75, 0.2662], ["Ge", 0.5, 0.0, 0.2662], ["Ge", 0.75, 0.25, 0.2662], ["Ge", 0.5, 0.5, 0.2662], ["Ge", 0.75, 0.75, 0.2662], ["Ge", 0.125, 0.375, 0.2218], ["Ge", 0.375, 0.125, 0.2218], ["Ge", 0.125, 0.875, 0.2218], ["Ge", 0.375, 0.625, 0.2218], ["Ge", 0.625, 0.375, 0.2218], ["Ge", 0.875, 0.125, 0.2218], ["Ge", 0.625, 0.875, 0.2218], ["Ge", 0.875, 0.625, 0.2218], ["Ge", 0.0, 0.25, 0.1775], ["Ge", 0.25, 0.0, 0.1775], ["Ge", 0.0, 0.75, 0.1775], ["Ge", 0.25, 0.5, 0.1775], ["Ge", 0.5, 0.25, 0.1775], ["Ge", 0.75, 0.0, 0.1775], ["Ge", 0.5, 0.75, 0.1775], ["Ge", 0.75, 0.5, 0.1775], ["Ge", 0.125, 0.125, 0.1331], ["Ge", 0.375, 0.375, 0.1331], ["Ge", 0.125, 0.625, 0.1331], ["Ge", 0.375, 0.875, 0.1331], ["Ge", 0.625, 0.125, 0.1331], ["Ge", 0.875, 0.375, 0.1331], ["Ge", 0.625, 0.625, 0.1331], ["Ge", 0.875, 0.875, 0.1331], ["Ge", 0.0004, 0.9988, 0.0875], ["Ge", 0.2467, 0.2535, 0.0872], ["Ge", 0.0069, 0.4963, 0.089], ["Ge", 0.255, 0.746, 0.0864], ["Ge", 0.5, 0.002, 0.085], ["Ge", 0.7533, 0.2437, 0.0885], ["Ge", 0.495, 0.5006, 0.088], ["Ge", 0.7521, 0.7523, 0.0891], ["Ge", 0.1365, 0.3884, 0.0392], ["Ge", 0.3776, 0.1374, 0.0409], ["Ge", 0.1331, 0.8761, 0.0432], ["Ge", 0.3756, 0.6208, 0.0377], ["Ge", 0.6209, 0.367, 0.0485], ["Ge", 0.8728, 0.117, 0.0405], ["Ge", 0.632, 0.8736, 0.0413], ["Ge", 0.888, 0.6305, 0.048], ["Ge", 0.027, 0.2275, 0.0035], ["Ge", 0.2378, 0.0202, 0.9981], ["Ge", 0.9975, 0.7606, 0.9992], ["Ge", 0.2918, 0.4741, 0.9835], ["Ge", 0.5148, 0.2519, 0.9958], ["Ge", 0.7714, 0.9724, 0.9935], ["Ge", 0.5433, 0.7147, 0.9993], ["Ge", 0.7461, 0.5068, 0.0152], ["Si", 0.5041, 0.0478, 0.6132], ["O", 0.7148, 0.3547, 0.5876], ["O", 0.42, 0.3606, 0.7139], ["O", 0.329, 0.585, 0.7283], ["O", 0.315, 0.1048, 0.6896], ["O", 0.711, 0.7373, 0.7871], ["O", 0.7465, 0.7088, 0.9113], ["Si", 0.8065, 0.0394, 0.7514], ["O", 0.0087, 0.7184, 0.8695], ["Hf", 0.6723, 0.251, 0.6436], ["O", 0.8549, 0.3629, 0.4629], ["O", 0.5617, 0.1095, 0.655], ["O", 0.0984, 0.8964, 0.8152], ["O", 0.7129, 0.7226, 0.4966], ["Hf", 0.1626, 0.6495, 0.8985], ["Hf", 0.2671, 0.1788, 0.8338], ["Hf", 0.7482, 0.2972, 0.8595], ["O", 0.6991, 0.4946, 0.5243], ["O", 0.4691, 0.0017, 0.9226], ["O", 0.8238, 0.7558, 0.6858], ["Hf", 0.1608, 0.0035, 0.6795], ["O", 0.0225, 0.0342, 0.9017], ["O", 0.7006, 0.2316, 0.7989], ["O", 0.0605, 0.8373, 0.6892], ["O", 0.8708, 0.9495, 0.7203], ["O", 0.3909, 0.1209, 0.5921], ["O", 0.2752, 0.7825, 0.9069], ["O", 0.6128, 0.1245, 0.9908], ["Hf", 0.8191, 0.3578, 0.5315], ["O", 0.2795, 0.4274, 0.5588], ["O", 0.2157, 0.2766, 0.7734], ["O", 0.4453, 0.2512, 0.8043], ["Hf", 0.4026, 0.8846, 0.8849], ["O", 0.0767, 0.0837, 0.6343], ["Hf", 0.0557, 0.714, 0.8056], ["O", 0.2782, 0.4159, 0.6446], ["O", 0.6541, 0.6074, 0.9882], ["O", 0.8462, 0.414, 0.8967], ["Hf", 0.3357, 0.6251, 0.792], ["Hf", 0.4564, 0.4214, 0.9133], ["O", 0.306, 0.0797, 0.7815], ["O", 0.5108, 0.5484, 0.624], ["O", 0.5049, 0.2579, 0.9382], ["O", 0.4364, 0.8846, 0.7574], ["O", 0.2737, 0.7776, 0.4977], ["O", 0.5093, 0.9693, 0.8337], ["O", 0.5406, 0.5845, 0.4729], ["O", 0.2226, 0.3448, 0.9573], ["O", 0.3925, 0.4744, 0.8164], ["Hf", 0.4146, 0.4967, 0.6758], ["Si", 0.1942, 0.3595, 0.9075], ["O", 0.5068, 0.1104, 0.7408], ["O", 0.6148, 0.8745, 0.6996], ["O", 0.037, 0.7111, 0.948], ["Hf", 0.3602, 0.2133, 0.7369], ["O", 0.3598, 0.6749, 0.6571], ["O", 0.323, 0.154, 0.4994], ["O", 0.2068, 0.7489, 0.764], ["O", 0.5988, 0.0689, 0.5756], ["O", 0.9566, 0.7572, 0.7564], ["Hf", 0.1659, 0.1126, 0.5275], ["O", 0.3921, 0.8976, 0.4408], ["Hf", 0.3475, 0.2976, 0.594], ["O", 0.1271, 0.2378, 0.8925], ["O", 0.2154, 0.9583, 0.5455], ["O", 0.0678, 0.4354, 0.607], ["Si", 0.6277, 0.6162, 0.5111], ["O", 0.7422, 0.9855, 0.9397], ["Si", 0.3225, 0.867, 0.5351], ["Hf", 0.2251, 0.7113, 0.6983], ["Hf", 0.5614, 0.8205, 0.8024], ["Hf", 0.4648, 0.9662, 0.7011], ["Hf", 0.7441, 0.3209, 0.747], ["O", 0.8572, 0.8975, 0.8601], ["O", 0.5619, 0.5582, 0.9074], ["O", 0.9372, 0.3339, 0.7588], ["Hf", 0.8887, 0.8009, 0.9091], ["O", 0.1517, 0.2867, 0.4946], ["O", 0.4348, 0.9518, 0.5253], ["O", 0.1189, 0.4739, 0.8973], ["O", 0.9568, 0.2834, 0.5598], ["O", 0.0776, 0.3284, 0.6737], ["O", 0.1288, 0.5737, 0.6746], ["Hf", 0.2766, 0.9122, 0.7949], ["O", 0.8155, 0.4174, 0.8172], ["O", 0.5687, 0.3749, 0.8581], ["O", 0.3539, 0.7782, 0.5722], ["O", 0.9873, 0.4778, 0.509], ["O", 0.0998, 0.1416, 0.8219], ["O", 0.44, 0.418, 0.9807], ["O", 0.172, 0.2307, 0.5772], ["Hf", 0.5678, 0.4449, 0.5759], ["Hf", 0.4768, 0.726, 0.6111], ["Hf", 0.496, 0.1168, 0.5268], ["O", 0.3161, 0.3311, 0.8801], ["O", 0.9016, 0.1884, 0.8666], ["O", 0.7752, 0.1575, 0.7254], ["Hf", 0.0569, 0.2032, 0.7656], ["O", 0.3694, 0.7902, 0.8251], ["O", 0.013, 0.5444, 0.7936], ["Si", 0.6041, 0.6933, 0.9081], ["O", 0.2012, 0.6367, 0.8362], ["O", 0.3789, 0.3875, 0.4673], ["O", 0.887, 0.8579, 0.9764], ["O", 0.4632, 0.9212, 0.6321], ["Si", 0.5021, 0.3859, 0.8127], ["O", 0.6937, 0.988, 0.7784], ["O", 0.8124, 0.5053, 0.7461], ["O", 0.6735, 0.352, 0.6914], ["O", 0.7321, 0.2533, 0.9273], ["O", 0.643, 0.7574, 0.6295], ["O", 0.9092, 0.0801, 0.7854], ["O", 0.8764, 0.8796, 0.4669], ["O", 0.5311, 0.7617, 0.9462], ["O", 0.2909, 0.8798, 0.6925], ["Si", 0.6804, 0.7625, 0.6779], ["O", 0.8357, 0.4141, 0.9822], ["Si", 0.836, 0.3435, 0.939], ["O", 0.9562, 0.2487, 0.9465], ["Si", 0.1344, 0.447, 0.6526], ["O", 0.5062, 0.6571, 0.7835], ["Hf", 0.1157, 0.392, 0.5466], ["O", 0.5654, 0.0919, 0.47], ["O", 0.3147, 0.5418, 0.9312], ["O", 0.1178, 0.1137, 0.9839], ["Hf", 0.9747, 0.0072, 0.8393], ["O", 0.4815, 0.3062, 0.5481], ["O", 0.5524, 0.6302, 0.5539], ["O", 0.2909, 0.0112, 0.855], ["Hf", 0.6099, 0.1023, 0.9256], ["Hf", 0.5769, 0.1051, 0.8036], ["O", 0.5001, 0.3372, 0.6263], ["Si", 0.9289, 0.821, 0.7126], ["O", 0.093, 0.0793, 0.727], ["Hf", 0.6606, 0.5983, 0.7581], ["O", 0.5553, 0.7706, 0.8685], ["O", 0.8423, 0.2145, 0.6385], ["O", 0.6221, 0.6432, 0.7008], ["O", 0.0432, 0.058, 0.4883], ["Hf", 0.0052, 0.2387, 0.6237], ["O", 0.5951, 0.4269, 0.7756], ["O", 0.7232, 0.2347, 0.5035], ["Si", 0.0015, 0.1739, 0.9029], ["Si", 0.9066, 0.4624, 0.7825], ["O", 0.6373, 0.144, 0.8648]]}, "definitions": "The barrier for holes is the channel's valence edge less the insulator's, and that for electrons is the insulator's conduction edge less the channel's. By our own rule, the glass's valence edge passes over one filled level for every 20 anions, which in oxides usually puts it 0.2 to 0.7 eV under the highest, and with nitrogen can put it further. Its conduction edge passes over up to as many empty levels that are spread over fewer than ten atoms.", "run_times": ["r²SCAN and HSE06 on the channel's crystal in our DFT code (8 atoms): 44 s on 16 vCPUs (Intel Xeon).", "melt, quench and vibrations of the glass with PET-MAD, 6 runs (102 atoms): 1,969 to 2,621 s each on 4 vCPUs (AMD EPYC).", "r²SCAN relaxation of the glass in our DFT code, 6 runs (102 atoms): 174 to 953 s each on 16 vCPUs (AMD EPYC, Intel Xeon).", "levels of the glass in our DFT code, once with HSE06 and twice with dielectric-dependent PBE0, 6 runs (102 atoms): 341 to 704 s each on 16 vCPUs (AMD EPYC, Intel Xeon).", "melt and quench of the insulator on the channel with PET-MAD, 10 runs (233 atoms): 659 to 1,211 s each on 16 vCPUs (AMD EPYC, Intel Xeon).", "r²SCAN relaxation of the stack in our DFT code, 10 runs (233 atoms): 395 to 790 s each on 16 vCPUs (Intel Xeon)."]}